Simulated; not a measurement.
{"formula": "SrF2", "space_group": "Fm-3m", "property": "relaxed structure and ground state", "method": {"name": "vdW-DF2", "program": "VASP 6.6.1", "in_general": "The crystal is relaxed with density functional theory in VASP, a plane-wave PAW code, using vdW-DF2, a nonlocal van der Waals functional, with spin. DFT starts from a learned potential's guess (PET-MAD or PET-OMat) where that lies near the starting structure, and from the starting structure too where the guess goes far. A few collinear magnetic orders are tried wherever a moment survives, and the relaxation keeps the starting symmetry unless such an order lowers it. All this is at 0 K, for perfectly ordered crystals, without zero-point energy, spin–orbit coupling or a Hubbard U. VASP gives the energies, forces and stresses, and our own optimiser moves the atoms and the cell, with the stress corrected for the finite cutoff."}, "structure": {"cell": {"a": 5.911}, "sites": [["Sr", "4a", 0, 0, 0], ["F", "8c", 0.25, 0.25, 0.25]], "relaxed_in": "vdW-DF2", "starting_structure": "a measured one from the Crystallography Open Database", "before_relaxation": {"space_group": "Fm-3m", "cell": {"a": 5.8}, "sites": [["Sr", "4a", 0, 0, 0], ["F", "8c", 0.25, 0.25, 0.25]]}}, "values": {"volume_Å3_per_atom": 17.21, "density_g_per_cm3": 4.04, "formation_energy_eV_per_atom": -4.288, "band_gap_eV": 6.35, "least_direct_gap_eV": 6.46, "magnetic_order": "none"}, "measured": ["Measured at an unlisted temperature: a = 5.800 Å (Wyckoff, Crystal Structures, volume 1, 1963; COD 9009043). The relaxed volume is 5.8% larger."], "notes_on_the_results": {"notes": ["Relaxed SrF₂: space group Fm-3m, 3 atoms in the primitive cell, 17.21 Å³ per atom, 4.04 g/cm³", "Neighbours: Sr has 8 F at 2.56 Å [SrF₈ cube]. F has 4 Sr at 2.56 Å.", "Formation energy: −4.288 eV per atom, from fcc Sr (space group Fm-3m) and F₂ molecules.", "Magnetism: no moments survive from a start with parallel spins.", "Band gap (vdW-DF2): 6.35 eV, indirect, from X to Γ. The least direct gap is 6.46 eV, at Γ."]}, "run_times": {"this_calculation": ["VASP, vdW-DF2 single point, 2 runs (3 atoms): 14 s (7×7×7 k-mesh) and 16 s (5×5×5 k-mesh, spin-polarised, light settings) on 16 vCPUs.", "The learned potential PET-OMat, finite-difference Hessian to precondition DFT's relaxation (3 atoms): 12 s on 4 vCPUs (AMD EPYC).", "VASP, vdW-DF2 relaxation (3 atoms, 5×5×5 k-mesh, 3 steps): 29 s on 16 vCPUs (AMD EPYC).", "VASP, vdW-DF2 single point with band energies (3 atoms, 6×6×6 k-mesh, bands at 52 k-points): 24 s on 16 vCPUs (AMD EPYC).", "Together these used 23 vCPU-minutes."]}}